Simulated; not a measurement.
{"stack_from_the_bottom_up": "Ru(0001) | RhAl(110)", "subject": "The electrical resistance and the adhesion of a clean, sharp join of two conductors, as at the floor of a via in a chip's wiring.", "series": ["Sharp joins with Ru(0001) (what changes is the other conductor, and with it the match of the lattices)", "Sharp joins with RhAl(110) (what changes is the other conductor, and with it the match of the lattices)"], "method": {"structure": "Plane-wave PAW r²SCAN in our DFT code, at 0 K, with a smooth cutoff centred on 450 eV and no spin–orbit coupling. The slab has 155 atoms and 98 Å², with vacuum beyond it and a dipole correction. Its crystals share one plane lattice, at which each bulk was relaxed along the normal. Each lead's outer planes keep that bulk's spacing, and the upper ones move as one block. The rest was relaxed with 8 k-points in the plane and 0.2 eV of Gaussian smearing, without spin.", "search": "The learned potentials PET-MAD-XS and PET-MAD proposed forms, in 360 relaxations and short anneals. Those varied each crystal's translation and twin, and the number of each lead's atoms at its face (by whole formula units), which come from or go to its bulk. 2 of 2 independent searches ended within 0.01 J/m² of PET-MAD's lowest. r²SCAN relaxed 1 form, and the lowest that kept both leads' crystals whole is given. The faces, their terminations and orientation, and the repeat were chosen, and not searched. The interfaces were kept sharp, so mixing and reaction weren't tried.", "resistance": "Landauer transmission at zero bias between two semi-infinite perfect crystals, from plane-wave PAW DFT in our DFT code, in r²SCAN, PBEsol and LAK (the meta-GGA of Lebeda, Aschebrock and Kümmel), all on one structure. The junction's potential comes from a slab of 310 atoms, with about 15 Å or more of each crystal, k-points that span 38 Å or more, a Gaussian smearing of 0.1 eV and no search for lower electronic states. Each crystal's potential comes from a bulk run of its own. The plane waves fade out smoothly around 450 eV in r²SCAN, 360 eV in PBEsol and 570 eV in LAK. The conductance per area, G, is averaged over the electrons' energies at 300 K, with the atoms at rest, and is summed over 58 inequivalent k-points in r²SCAN, on a fixed mesh of 14×8. With G₁ and G₂ the perfect crystals' ballistic conductances, the specific resistance is 1/G − (1/G₁ + 1/G₂)/2, a formula that takes the arriving electrons' directions to be randomised. 1 fΩ m² is 10⁻¹⁵ Ω m².", "adhesion": "The work of adhesion parts two materials. A bare lead is left with a perfect, pure face, for which any atoms come from or go to its bulk. Each half keeps the stack's plane lattice, and was shaken and relaxed by r²SCAN, with no search for reconstructions. The energies are single points with 18 k-points and 0.15 eV of smearing, extrapolated to none, each with a search for lower electronic states, which tries other magnetic orders in r²SCAN only. PBEsol and RPBE use r²SCAN's structures, scaled evenly to their own mean volume of the two leads."}, "checks_and_errors": {"resistance": "This method missed its lab check. On sharp joins of 27 pairs of elemental metals, the main method differed from the resistances measured in cold, mostly sputtered multilayers by a factor of 1.8 on average, with 16 too high, and several off by over threefold. A magnet counted by a quarter of the sum of its two spins' resistances. Without the 4 pairs that mix most in those samples the mean factor was 1.6. Where two pairs' measurements differ by over 75%, it ordered them rightly 83% of the time. Through a layer of h-BN it was many orders of magnitude under the one measurement, whose transferred sheet may not have been in clean contact. We found no usable measurement for a conducting liner, a residue or a compound's join. As a second code, SIESTA with TBtrans repeated 88 of our smaller junctions in PBEsol, on the same structures and by the same formula. Of those, 53 had a liner or residue, and 81 were drawn at random. It gave no result on 2 more. It hadn't finished 2 more. Our DFT code's whole resistance differed from SIESTA's by a median 1.9%, and by at most 17%.", "adhesion": "Works of adhesion missed our lab check, on 12 similar pairs, nearly all with Cu. Clean cells at 0 K differed from the measurements, most of which were made hot, by 99% of their size on average (10 too high).", "our_tests_of_these_stacks": "In 12 stacks, longer leads with refined k-points moved the resistance by under 4%, but by 9% through graphene. In eight, denser k-points moved the work by under 1%. Relaxing 4 Å more of each lead moved the work by up to 3%, and the resistance by up to 4% in six joins and by 5, 9 and 21% through three crystalline films. In 12 joins drawn at random, a search of twice the effort from another seed found a form over 0.01 J/m² lower once, by 0.02 J/m². Another orientation can change both values far more. ", "limits": "A real join is often rough, mixed or contaminated. A small repeat has no widely spaced misfit dislocations, and fixes the crystals' orientation and strain."}, "layers_in_r²SCAN": {"lower Ru": {"crystal": "hcp", "surface_cells": 15, "principal_strains_in_the_plane_percent": [1.9, 0.9], "strain_along_the_normal_percent": -0.7}, "upper RhAl": {"crystal": "CsCl type", "surface_cells": 8, "principal_strains_in_the_plane_percent": [-0.9, -1.9], "strain_along_the_normal_percent": 1.0, "least_angle_between_its_closest_rows_and_those_of_the_crystal_below_deg": 0}, "atoms_added_to_the_lower_and_the_upper_lead's_perfect_face": [0, 0]}, "resistance": {"by_method": {"r²SCAN": {"specific_resistance_fOhm_m2": 3.04, "conductance_per_fOhm_m2": 0.2223, "perfect_crystal's_ballistic_conductance_per_fOhm_m2": {"lower Ru": 1.66, "upper RhAl": 0.43}, "percent_of_channels_reflected": {"lower Ru": 86.6, "upper RhAl": 48.4}, "percent_that_must_reflect_for_want_of_a_channel_at_the_same_wavevector_of_this_cell": {"lower Ru": 74.0, "upper RhAl": 0.0}, "change_in_the_resistance_on_every_other_k_point_percent": 2.3}, "PBEsol": {"specific_resistance_fOhm_m2": 2.96, "conductance_per_fOhm_m2": 0.2276, "perfect_crystal's_ballistic_conductance_per_fOhm_m2": {"lower Ru": 1.66, "upper RhAl": 0.442}, "percent_of_channels_reflected": {"lower Ru": 86.3, "upper RhAl": 48.5}, "percent_that_must_reflect_for_want_of_a_channel_at_the_same_wavevector_of_this_cell": {"lower Ru": 73.0, "upper RhAl": 0.0}, "change_in_the_resistance_on_every_other_k_point_percent": 1.9}, "LAK": {"specific_resistance_fOhm_m2": 3.24, "conductance_per_fOhm_m2": 0.2103, "perfect_crystal's_ballistic_conductance_per_fOhm_m2": {"lower Ru": 1.67, "upper RhAl": 0.413}, "percent_of_channels_reflected": {"lower Ru": 87.4, "upper RhAl": 49.0}, "percent_that_must_reflect_for_want_of_a_channel_at_the_same_wavevector_of_this_cell": {"lower Ru": 75.0, "upper RhAl": 0.0}, "change_in_the_resistance_on_every_other_k_point_percent": 3.2}}, "range_across_methods_as_percent_of_their_mean": 9.2, "what_it_adds_to_a_via_of_10_by_10_nm_in_r²SCAN_ohm": 30.4, "specific_resistance_if_the_join_scattered_every_electron_at_random_from_r²SCAN's_leads_fOhm_m2": 1.46}, "adhesion": {"lower Ru | upper RhAl": {"work_of_adhesion_J_m2": {"r²SCAN": 4.01, "PBEsol": 4.26, "RPBE": 3.32}, "work_functions_of_the_parted_faces_in_r²SCAN_eV": {"lower half": 4.89, "upper half": 4.94}}}, "with_copper_for_comparison": {"Cu(111) | Ru(0001)": {"specific_resistance_fOhm_m2": {"r²SCAN": 1.05, "PBEsol": 1.06, "LAK": 1.04}, "work_of_adhesion_J_m2": {"r²SCAN": 3.33, "PBEsol": 3.56, "RPBE": 2.57}}}, "bonds_and_charges_in_r²SCAN": {"lower Ru | upper RhAl": {"spacing_of_the_two_first_layers_A": 2.28, "their_ranges_of_heights_A": [0.16, 0.17], "pairs_of_the_two_materials": {"Ru-Al": {"shortest_A": 2.58, "within_3.19_A": {"per_nm2": 23.5, "mean_A": 2.75}}, "Ru-Rh": {"shortest_A": 2.67, "within_3.44_A": {"per_nm2": 26.6, "mean_A": 2.89}}}, "atoms_at_the_interface": {"lower Ru": {"Ru": {"atoms": 15, "mean_bader_charge_e": -0.23}}, "upper RhAl": {"Rh": {"atoms": 8, "mean_bader_charge_e": -1.83}, "Al": {"atoms": 8, "mean_bader_charge_e": 2.06}}}}, "the leads' deeper relaxed planes": {"lower Ru": {"Ru": {"atoms": 30, "mean_bader_charge_e": 0.01}}, "upper RhAl": {"Rh": {"atoms": 16, "mean_bader_charge_e": -2.09}, "Al": {"atoms": 16, "mean_bader_charge_e": 2.18}}}, "net_bader_charge_e_per_nm2": {"lower Ru": -3.2, "upper RhAl": 3.2}}, "structure": {"about": "The relaxed slab. Its first 30 atoms and its next 32 are perfect crystal, which the lower and the upper lead continue.", "cell_A": [[7.2253, 0.0, 0.0], [2.4936, 13.5174, 0.0], [0.0, 0.0, 33.0]], "atoms_A": [["Ru", -0.001, 0.002, 8.615], ["Ru", 2.574, 0.903, 8.615], ["Ru", 5.149, 1.804, 8.615], ["Ru", 0.498, 2.705, 8.615], ["Ru", 3.073, 3.606, 8.615], ["Ru", 5.648, 4.507, 8.615], ["Ru", 0.997, 5.409, 8.615], ["Ru", 3.572, 6.31, 8.615], ["Ru", 6.146, 7.211, 8.615], ["Ru", 1.496, 8.112, 8.615], ["Ru", 4.07, 9.013, 8.615], ["Ru", 6.645, 9.914, 8.615], ["Ru", 1.994, 10.816, 8.615], ["Ru", 4.569, 11.717, 8.615], ["Ru", 7.144, 12.618, 8.615], ["Ru", 8.695, 12.314, 6.5], ["Ru", 4.044, 13.215, 6.5], ["Ru", 4.125, 0.599, 6.5], ["Ru", 6.7, 1.5, 6.5], ["Ru", 2.05, 2.401, 6.5], ["Ru", 4.624, 3.303, 6.5], ["Ru", 7.199, 4.204, 6.5], ["Ru", 2.548, 5.105, 6.5], ["Ru", 5.123, 6.006, 6.5], ["Ru", 7.698, 6.907, 6.5], ["Ru", 3.047, 7.808, 6.5], ["Ru", 5.622, 8.71, 6.5], ["Ru", 8.196, 9.611, 6.5], ["Ru", 3.546, 10.512, 6.5], ["Ru", 6.12, 11.413, 6.5], ["Rh", 0.751, 1.901, 23.585], ["Rh", 8.04, 12.039, 23.585], ["Rh", 5.611, 8.659, 23.585], ["Rh", 3.181, 5.28, 23.585], ["Rh", 5.579, 3.59, 23.585], ["Rh", 3.149, 0.211, 23.585], ["Rh", 3.213, 10.349, 23.585], ["Rh", 8.008, 6.97, 23.585], ["Al", 5.563, 1.056, 23.585], ["Al", 5.627, 11.194, 23.585], ["Al", 3.197, 7.815, 23.585], ["Al", 7.992, 4.435, 23.585], ["Al", 3.165, 2.746, 23.585], ["Al", 3.229, 12.884, 23.585], ["Al", 8.024, 9.504, 23.585], ["Al", 5.595, 6.125, 23.585], ["Rh", 6.762, 0.211, 25.711], ["Rh", 6.826, 10.349, 25.711], ["Rh", 4.396, 6.97, 25.711], ["Rh", 1.966, 3.59, 25.711], ["Rh", 4.364, 1.901, 25.711], ["Rh", 4.428, 12.039, 25.711], ["Rh", 1.998, 8.659, 25.711], ["Rh", 6.794, 5.28, 25.711], ["Al", 6.842, 12.884, 25.711], ["Al", 4.412, 9.504, 25.711], ["Al", 1.982, 6.125, 25.711], ["Al", 6.778, 2.746, 25.711], ["Al", 1.95, 1.056, 25.711], ["Al", 9.239, 11.194, 25.711], ["Al", 6.81, 7.815, 25.711], ["Al", 4.38, 4.435, 25.711], ["Ru", 8.651, 12.382, 14.909], ["Ru", 3.986, 13.232, 14.903], ["Ru", 4.083, 0.659, 14.872], ["Ru", 6.675, 1.49, 14.873], ["Ru", 2.053, 2.436, 14.873], ["Ru", 4.657, 3.262, 14.875], ["Ru", 7.256, 4.207, 14.91], ["Ru", 2.622, 5.046, 14.935], ["Ru", 5.196, 5.982, 14.931], ["Ru", 7.77, 6.878, 15.018], ["Ru", 3.1, 7.795, 14.929], ["Ru", 5.64, 8.716, 15.028], ["Ru", 8.188, 9.642, 14.926], ["Ru", 3.523, 10.555, 14.969], ["Ru", 6.077, 11.444, 14.921], ["Ru", 7.212, -0.007, 12.818], ["Ru", 2.547, 0.883, 12.831], ["Ru", 5.153, 1.79, 12.811], ["Ru", 0.498, 2.699, 12.833], ["Ru", 3.099, 3.599, 12.833], ["Ru", 5.674, 4.515, 12.847], ["Ru", 1.033, 5.409, 12.871], ["Ru", 3.6, 6.322, 12.862], ["Ru", 6.177, 7.206, 12.896], ["Ru", 1.509, 8.127, 12.874], ["Ru", 4.078, 9.005, 12.899], ["Ru", 6.64, 9.922, 12.869], ["Ru", 9.2, 10.805, 12.876], ["Ru", 4.552, 11.716, 12.847], ["Ru", 7.109, 12.6, 12.848], ["Ru", 8.683, 12.301, 10.727], ["Ru", 4.038, 13.207, 10.722], ["Ru", 4.115, 0.59, 10.72], ["Ru", 6.701, 1.498, 10.72], ["Ru", 2.048, 2.4, 10.724], ["Ru", 4.633, 3.306, 10.73], ["Ru", 7.207, 4.21, 10.735], ["Ru", 2.56, 5.11, 10.741], ["Ru", 5.132, 6.016, 10.746], ["Ru", 7.707, 6.909, 10.751], ["Ru", 3.05, 7.815, 10.748], ["Ru", 5.622, 8.703, 10.752], ["Ru", 8.192, 9.61, 10.741], ["Ru", 3.538, 10.5, 10.74], ["Ru", 6.112, 11.406, 10.732], ["Rh", 4.369, 7.02, 17.274], ["Rh", 1.941, 3.643, 17.264], ["Rh", 6.806, 0.186, 17.244], ["Rh", 6.817, 10.302, 17.261], ["Rh", 1.967, 8.649, 17.262], ["Rh", 6.757, 5.348, 17.276], ["Rh", 4.377, 1.92, 17.251], ["Rh", 4.459, 11.988, 17.252], ["Al", 1.949, 6.155, 17.172], ["Al", 6.775, 2.778, 17.137], ["Al", 6.886, 12.856, 17.102], ["Al", 4.391, 9.497, 17.17], ["Al", 6.778, 7.827, 17.197], ["Al", 4.348, 4.484, 17.14], ["Al", 1.988, 1.053, 17.122], ["Al", 9.249, 11.165, 17.119], ["Rh", 3.169, 5.297, 19.365], ["Rh", 0.759, 1.906, 19.336], ["Rh", 8.052, 12.036, 19.339], ["Rh", 5.599, 8.665, 19.393], ["Rh", 7.996, 6.982, 19.389], ["Rh", 5.572, 3.604, 19.348], ["Rh", 3.166, 0.21, 19.332], ["Rh", 3.209, 10.347, 19.363], ["Al", 7.976, 4.444, 19.325], ["Al", 5.579, 1.059, 19.289], ["Al", 5.638, 11.198, 19.331], ["Al", 3.18, 7.823, 19.354], ["Al", 5.574, 6.134, 19.349], ["Al", 3.164, 2.753, 19.297], ["Al", 3.25, 12.885, 19.307], ["Al", 8.019, 9.511, 19.346], ["Rh", 1.966, 3.59, 21.46], ["Rh", 6.765, 0.214, 21.453], ["Rh", 6.825, 10.357, 21.473], ["Rh", 4.39, 6.971, 21.48], ["Rh", 6.79, 5.28, 21.472], ["Rh", 4.366, 1.902, 21.453], ["Rh", 4.43, 12.044, 21.461], ["Rh", 1.994, 8.666, 21.479], ["Al", 6.778, 2.745, 21.453], ["Al", 6.847, 12.889, 21.454], ["Al", 4.407, 9.511, 21.476], ["Al", 1.978, 6.125, 21.475], ["Al", 4.377, 4.434, 21.463], ["Al", 1.955, 1.058, 21.449], ["Al", 9.239, 11.201, 21.464], ["Al", 6.805, 7.818, 21.481]]}, "run_times": ["r²SCAN relaxation of a bulk crystal, in our DFT code (2 atoms): 7 s on 8 vCPUs (AMD EPYC).", "r²SCAN relaxation of a bulk crystal, in our DFT code (2 atoms): 11 s on 16 vCPUs (Intel Xeon).", "r²SCAN relaxation of the bulk crystals on their common plane lattice, in our DFT code (2 atoms): 59 s on 16 vCPUs (AMD EPYC).", "search for the stack's forms with the learned potentials PET-MAD-XS and PET-MAD, 2 runs (155 atoms): 789 to 1,029 s each on 16 vCPUs (AMD EPYC).", "r²SCAN relaxation of the stack, in our DFT code (155 atoms): 19 s on one H200.", "r²SCAN single point, in our DFT code, 3 runs (75 to 155 atoms): 29 to 57 s each on one H200.", "r²SCAN relaxation of one of the parted halves, in our DFT code, 2 runs (75 to 80 atoms): 8 to 9 s each on one H200.", "PBEsol relaxation of a bulk crystal, in our DFT code (2 atoms): 10 s on 8 vCPUs (AMD EPYC).", "PBEsol relaxation of a bulk crystal, in our DFT code (2 atoms): 8 s on 16 vCPUs (AMD EPYC).", "PBEsol single point, in our DFT code, 3 runs (75 to 155 atoms): 13 to 32 s each on one H200.", "RPBE relaxation of a bulk crystal, in our DFT code (2 atoms): 7 s on 8 vCPUs (AMD EPYC).", "RPBE relaxation of a bulk crystal, in our DFT code (2 atoms): 9 s on 16 vCPUs (AMD EPYC).", "RPBE single point, in our DFT code, 3 runs (75 to 155 atoms): 14 to 30 s each on one H200.", "r²SCAN transmission in our DFT code (310 atoms): 166 s on one H200.", "PBEsol transmission in our DFT code (310 atoms): 159 s on one H200.", "LAK transmission in our DFT code (310 atoms): 230 s on one H200."]}